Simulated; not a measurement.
{"formula": "Li2CaSi", "space_group": "Pmmn", "property": "relaxed structure and formation energy", "method": {"name": "r²SCAN", "program": "dft", "known_error": "On alloys and other crystals with few anions or none in our tests, it missed measured formation enthalpies by 0.05 eV per atom and volumes by 1.5% on average. Its competing phases and elements may have used any of our builds. Put on one zero, their energies agreed within 0.13 meV per atom in nine of ten, but about one magnetic run in fifty ended in another state."}, "notes": ["A learned potential took the relaxation's first steps, and DFT finished it. No distortion of lower symmetry was looked for, except any that an order of spins or orbitals brings, so the crystal may be unstable against one.", "The hull is built from a list of measured and predicted phases of these elements, in the same method. Most of those were relaxed by a learned potential and then loosely by DFT, which in a few left the potential's cell as it was.", "The states at the Fermi level are averaged over about 0.1 eV.", "The formation energy is relative to bcc Li, fcc Ca and diamond Si."], "structure": {"origin_choice": 2, "cell": {"a": 4.579, "b": 5.75, "c": 6.31}, "sites": [["Li", "4e", 0.25, 0.0264, 0.0994], ["Ca", "2a", 0.25, 0.25, 0.5684], ["Si", "2b", 0.25, 0.75, 0.7608]], "relaxed_in": "r²SCAN", "before_relaxation": {"source": "a calculated one from the Open Quantum Materials Database", "space_group": "Pmmn", "origin_choice": 2, "cell": {"a": 4.537, "b": 5.721, "c": 6.236}, "sites": [["Li", "4e", 0.25, 0.0246, 0.1014], ["Ca", "2a", 0.25, 0.25, 0.5732], ["Si", "2b", 0.25, 0.75, 0.7611]]}}, "values": {"formation_energy_eV_per_atom": -0.386, "energy_above_hull_meV_per_atom": 0, "cohesive_energy_eV_per_atom": 2.86, "band_gap_eV": 0.0, "states_at_fermi_level_per_eV_per_atom": 0.11, "unenhanced_sommerfeld_coefficient_mJ_per_K2_per_mol_of_atoms": 0.26, "density_g_per_cm3": 1.64, "volume_Å3_per_atom": 20.77, "magnetic_order": "none", "dimensions_of_bonding": 3, "is_polar": false, "nearest_neighbours_Å": {"Li–Li": 2.57, "Li–Si": 2.66, "Ca–Si": 3.09}, "neighbours": {"Li": "4 Li (1 at 2.57, 2 at 2.63 and 1 at 3.18 Å), 3 Si (1 at 2.66 and 2 at 2.77 Å) and 4 Ca (1 at 3.23, 2 at 3.49 and 1 at 3.59 Å)", "Ca": "4 Si (2 at 3.09 and 2 at 3.12 Å), 8 Li (2 at 3.23, 4 at 3.49 and 2 at 3.59 Å) and 4 Ca at 3.78 Å", "Si": "6 Li (2 at 2.66 and 4 at 2.77 Å) and 4 Ca (2 at 3.09 and 2 at 3.12 Å)"}, "lowest_mixture_of_other_formulas": [{"formula": "Li21Si5", "space_group": "F-43m", "share_of_atoms": 0.619, "formation_energy_eV_per_atom": -0.239, "structure_is_from": "the Materials Project"}, {"formula": "Ca2Si", "space_group": "Pnma", "share_of_atoms": 0.286, "formation_energy_eV_per_atom": -0.544, "structure_is_from": "the Materials Project"}, {"formula": "Ca5Si3", "space_group": "I4/mcm", "share_of_atoms": 0.095, "formation_energy_eV_per_atom": -0.564, "structure_is_from": "the Materials Project"}], "energy_above_that_mixture_meV_per_atom": -29}, "notes_on_the_results": {"notes": ["Only estimates put some other structures of this formula higher, so one may still be lower. They rest partly on a stored DFT result in the DFT code's r²SCAN+rVV10, shifted by a fit to the scale of the DFT code's r²SCAN, and partly on a structure that a learned potential relaxed, and DFT didn't. The nearest are in space groups Fm-3m and P-43m, and are estimated to lie about 10 and 70 meV per atom higher.", "The relaxed crystal is itself among the listed phases, one built by analogy with a form of Li₂BaSi.", "No moments survive from a start with parallel spins.", "It has no gap, as the valence and conduction bands overlap, by at least 0.39 eV."]}, "run_times": {"relaxation_and_ground_state": ["The learned potential PET-MAD, first guess at the structure, which DFT may not use (8 atoms): 18 s on 4 vCPUs (AMD EPYC).", "r²SCAN single point, 4 runs (8 atoms): from 9 s (200 k-points, light settings) to 20 s (560 k-points) on 4 vCPUs (Intel Xeon), summing to 61 s.", "r²SCAN relaxation (8 atoms, 240 k-points, 5 steps): 13 s on 16 vCPUs (Intel Xeon).", "r²SCAN single point with band energies, 2 runs (8 atoms, 280 k-points): 11 s (bands at 746 k-points) and 16 s (bands at 246 k-points) on 16 vCPUs (Intel Xeon).", "r²SCAN single point with band energies (8 atoms, 280 k-points, bands at 14 k-points): 12 s on 4 vCPUs (Intel Xeon).", "Together these used 17 vCPU-minutes."]}}